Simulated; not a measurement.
{"formula": "Cs2TiW3O12", "space_group": "R-3m", "property": "band gap", "method": {"name": "HSE06, without phonons or spin–orbit coupling, but for the values that name the coupling", "program": "dft", "known_error": "In our tests on 25 oxides of early transition metals to which it gave 2 to 4 eV, HSE06 missed the measured gap, mostly an edge of absorption, by 0.4 eV on average, and was usually too wide."}, "notes": ["HSE06's band edges were sought on its k-mesh, at points where the ground state's bands lie at or near their edges, and where its own levels pointed to a narrower gap. So a place that symmetry doesn't fix is usually taken from those bands, and is only rough.", "The change that spin–orbit coupling makes to the gap is from HSE06 made self-consistent with it.", "Coordinates of k are in the reciprocal axes of the conventional cell."], "structure": {"cell": {"a": 7.284, "c": 17.698}, "sites": [["Cs", "6c", 0, 0, 0.371], ["Ti", "3a", 0, 0, 0], ["W", "9d", 0.5, 0, 0.5], ["O", "18h", 0.1232, 0.8768, 0.1879], ["O", "18h", 0.1242, 0.8758, 0.9347]], "relaxed_in": "r²SCAN", "starting_structure": "a calculated one from the Materials Project"}, "values": {"band_gap_eV": 3.85, "gap_type": "indirect", "valence_top_at": "zone-boundary point k = (0, 0, 1.5)", "conduction_bottom_at": "Γ", "least_direct_gap_eV": 3.96, "least_direct_gap_at": "near k = (0.35, 0.35, 0)", "band_gap_with_spin_orbit_eV": 3.68, "least_direct_gap_with_spin_orbit_eV": 3.77}, "measured": ["Measured on CsTi0.5W1.5O6 (alloy, Fd-3m): band gap 3.5 eV (diffuse reflectance)."], "ground_state": {"method": "r²SCAN", "program": "dft", "energy_above_hull_meV_per_atom": 0, "band_gap_eV": 2.93, "band_gap_with_spin_orbit_eV": 2.76, "magnetic_order": "none"}, "run_times": {"this_property": ["HSE06 single point with band energies, 2 runs (18 atoms): 14 s (16 k-points, bands at 3 k-points) and 39 s (50 k-points, bands at 6 k-points) on 16 vCPUs (AMD EPYC).", "HSE06+SOC single point with band energies (18 atoms, 16 k-points, bands at 3 k-points): 2.3 min on 16 vCPUs (AMD EPYC).", "Together these used 51 vCPU-minutes."]}}